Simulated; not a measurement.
{"formula": "ZrNi9Zn2", "space_group": "P4/mmm", "property": "Bader charges", "method": {"name": "r²SCAN, with Bader's analysis of the density", "program": "our DFT code", "known_error": "In our tests on over 100 crystals, our DFT code's and VASP's mean charges of an element differed by 0.01 e in the median, and by about 0.3 e at most, in perchlorates, where our DFT code's match a calculation with all the electrons."}, "notes": ["Sites are numbered by element in the order of the structure's list, and are given only where an element's atoms differ by 0.05 e or more.", "A Bader charge is not an oxidation state: in a salt it's usually smaller, and in an alloy it also counts how the atoms share the space.", "Our own script averages the atoms' charges, and gives any maximum of the density on a bond between two like atoms of a non-metal or metalloid to those atoms.", "Electrons between the atoms, as in an electride, count as an atom's unless the density has a maximum there.", "The remaining notes are on the crystal's structure and ground state.", "r²SCAN can give a metal moments that are too large, or that the real one lacks, and can choose the wrong order."], "caution": "The crystal's structure or ground state is in some doubt; see the notes after the results.", "values": {"mean_charges_e": {"Zr": 1.56, "Ni": -0.24, "Zn": 0.31}, "charges_of_unlike_sites_e": {"Ni1": -0.53, "Ni2": -0.11, "Ni3": -0.09, "Ni4": -0.31}, "mean_basin_volumes_Å3": {"Zr": 11.8, "Ni": 11.8, "Zn": 10.6}}, "structure": {"cell": {"a": 3.63, "c": 10.586}, "sites": [["Zr", "1a", 0, 0, 0], ["Ni", "1c", 0.5, 0.5, 0], ["Ni", "2e", 0, 0.5, 0.5], ["Ni", "2h", 0.5, 0.5, 0.3382], ["Ni", "4i", 0, 0.5, 0.1797], ["Zn", "2g", 0, 0, 0.3409]], "relaxed_in": "r²SCAN", "starting_structure": "a calculated one from the Alexandria database"}, "ground_state": {"method": "r²SCAN", "program": "our DFT code", "energy_above_hull_meV_per_atom": 35, "magnetic_order": "ferromagnetic", "kind_of_order_is_decided_in_this_method": false}, "notes_on_the_results": {"notes": ["The remaining notes are on the crystal's structure and ground state.", "The magnetic order is undecided, since the lowest states are too close to rank with confidence."]}, "run_times": {"this_property": ["Our DFT code, r²SCAN single point with Bader charges (12 atoms, 784 k-points, spin-polarised): 42 s on 16 vCPUs (AMD EPYC)."]}}